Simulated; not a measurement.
{"material": "amorphous Hf₈₀Al₁₁Zr₉ oxynitride with 19% N", "nominal_atomic_percent": {"Al": 3.96, "Hf": 28.82, "N": 12.16, "O": 51.82, "Zr": 3.24}, "how_its_cells_were_made": "The learned potential PET-MAD-S 1.6 cooled 6 melts of about 99 atoms (starting temperature 4400 to 4500 K) at 97 to 290 K/ps, with its pressure corrected to DFT's, to 45% of their starting temperature, and then to 300 K in a few ps. VASP, in r²SCAN+rVV10 without spin, then relaxed each glass's atoms and volume at 0 K. Springs kept the hot anions from pairing. So fast a quench leaves more disorder than a real glass has, and the composition may really crystallise or unmix.", "cell": "Number 2 of 6. One cell's values scatter about the glass's.", "atoms_in_the_cell": {"Al": 4, "Hf": 29, "N": 12, "O": 52, "Zr": 3}, "structure": {"method": "A learned potential's quench, last relaxed in r²SCAN+rVV10 by our DFT code.", "cubic_cell_side_angstrom": 10.569, "positions_angstrom": {"Al": [[8.93, 6.19, 5.76], [3.22, 0.0, 5.03], [3.67, 1.92, 0.61], [3.05, 7.17, 0.48]], "Hf": [[6.04, 0.41, 6.74], [0.52, 1.43, 1.23], [3.09, 6.77, 7.52], [8.72, 8.97, 7.82], [5.12, 5.34, 1.32], [4.59, 4.29, 6.4], [10.0, 3.37, 3.64], [9.59, 1.41, 8.74], [5.37, 2.41, 3.44], [0.84, 4.35, 6.73], [9.67, 9.17, 0.44], [7.7, 3.04, 5.99], [0.12, 6.31, 2.29], [0.62, 8.19, 5.34], [1.64, 4.25, 10.19], [4.59, 9.08, 9.39], [8.91, 3.82, 0.66], [8.12, 8.03, 3.39], [6.31, 2.95, 8.95], [1.29, 9.45, 8.58], [2.91, 6.06, 4.15], [5.22, 9.51, 2.32], [0.43, 1.08, 5.66], [8.13, 0.65, 3.32], [2.36, 2.97, 3.32], [7.34, 5.13, 3.6], [6.14, 6.14, 8.92], [3.19, 1.9, 7.9], [9.69, 6.19, 9.08]], "N": [[9.14, 2.07, 2.1], [5.14, 7.76, 7.9], [4.19, 6.49, 5.69], [5.08, 2.3, 7.31], [10.31, 10.41, 7.34], [6.06, 0.83, 2.29], [8.85, 4.38, 5.05], [2.73, 3.7, 7.1], [7.33, 6.78, 4.98], [9.1, 4.85, 2.44], [4.62, 9.88, 5.99], [10.32, 8.18, 9.29]], "O": [[1.26, 4.89, 3.31], [1.39, 7.59, 1.14], [5.9, 9.31, 0.4], [2.71, 2.57, 9.82], [3.68, 4.18, 4.38], [6.16, 3.86, 4.9], [5.21, 1.74, 10.33], [1.0, 3.15, 5.09], [9.83, 6.92, 4.16], [2.56, 0.78, 1.43], [6.73, 1.42, 4.87], [8.47, 10.22, 9.57], [3.63, 9.6, 3.51], [3.03, 5.38, 0.34], [1.19, 5.45, 8.58], [0.23, 10.03, 1.87], [6.67, 4.41, 7.47], [9.61, 7.73, 6.49], [4.37, 5.33, 8.15], [0.02, 2.51, 7.37], [10.4, 2.79, 10.14], [7.83, 1.82, 7.62], [6.36, 8.93, 3.78], [9.23, 7.61, 1.65], [9.17, 1.79, 4.89], [7.27, 9.39, 6.53], [1.37, 3.25, 1.49], [1.89, 8.44, 6.92], [8.13, 5.07, 9.86], [3.08, 10.47, 8.91], [1.6, 7.62, 3.61], [1.39, 9.99, 4.69], [9.56, 5.33, 7.27], [8.1, 9.95, 1.62], [5.7, 4.41, 10.15], [7.87, 2.25, 10.1], [2.32, 0.94, 6.38], [7.88, 7.26, 8.58], [5.05, 6.91, 10.49], [6.62, 6.49, 2.27], [1.49, 6.16, 5.85], [3.58, 8.86, 1.0], [0.83, 1.61, 3.37], [0.35, 0.25, 10.03], [3.67, 1.58, 4.17], [6.33, 3.89, 2.31], [9.08, 9.62, 4.14], [10.52, 5.31, 0.31], [2.77, 7.84, 9.32], [3.98, 3.1, 1.93], [3.82, 6.5, 2.42], [5.96, 10.5, 8.74]], "Zr": [[5.67, 8.02, 5.83], [6.86, 0.47, 0.19], [2.03, 9.27, 2.31]]}}, "density": {"method": "The volume that VASP's r²SCAN+rVV10 gave after the learned potential's quench.", "known_error": "It was 4% from the measured density (root mean square) in 45 oxide glasses and dense films.", "g_per_cm3": 9.22}, "thermal_conductivity": {"method": "Calculated by the harmonic theory of Allen and Feldman, in r²SCAN+rVV10 without spin, by our plane-wave PAW DFT code. That relaxed the cell's atoms again at its volume, to 0.003 eV/Å, and found its force constants by perturbation theory, at 500 eV and Γ. They were interpolated to 4×4×4 wavevectors, with the long-ranged forces of the Born charges. A mode's diffusivity sums its couplings to the others by the heat flux, and we gave that sum's delta function a Gaussian's standard deviation of 1.2 meV, which is four spacings of the lower half of the modes. The modes have Bose–Einstein statistics, and the structure is frozen at every temperature. Anharmonicity, the long free paths of sound waves, any electrons' heat and a film's interfaces are left out.", "known_error": "It usually reads low, and it failed its check on films. For about 55 bulk oxide glasses at room temperature, it gave a median 0.8 of the measured value, and 0.65 to 1.1 for eight in ten. About a quarter of those were measured as diffusivities, which we multiplied by our own heat capacities. For 19 oxide and nitride films the median was 0.8 too, but that range was 0.5 to 1.6, and it predicted the changes between one laboratory's films no better than assuming none. In–Zn and In–Ga–Zn oxides read 0.45 to 0.75, and no oxide of Hf or Zr could be checked. Other temperatures are nearly unchecked, and the cold values can be much lower still, as Si₃N₄'s was at 100 K.", "at_300_k_w_per_m_k": 0.86, "along_x_y_and_z_at_300_k_w_per_m_k": [0.849, 0.872, 0.858], "by_temperature_w_per_m_k": {"100 K": 0.398, "150 K": 0.56, "200 K": 0.691, "250 K": 0.788, "300 K": 0.86, "400 K": 0.95, "500 K": 1.0, "600 K": 1.03}}, "dielectric_response": {"method": "Perturbation theory in r²SCAN+rVV10 by our DFT code, on a shifted 2×2×2 mesh, with the ions' part from the harmonic modes at Γ. One soft mode can dominate that part in a cell.", "known_error": "These weren't themselves checked against measurements. In 356 oxide cells both constants were a median 2% above those of a method in VASP, whose static constant erred by about 25% against measured oxides. That one was 1.6 to 1.8 times too high for five of nine films with much La or Zr, and only 0.4 to 0.6 of the four highest measured constants, those of Nb₂O₅, SrTa₂O₆, LaLuO₃ and a bismuth borate.", "electronic_dielectric_constant": 5.03, "static_dielectric_constant": 24.8, "mean_born_charges_e": {"Al": 3.2, "Hf": 4.91, "N": -3.15, "O": -2.56, "Zr": 5.2}}, "notes_on_the_results": {"remarks": ["1 of the 6 melts showed Bragg peaks at first, and ended amorphous only when cooled again, faster."]}, "run_times": ["r²SCAN+rVV10 relaxation, perturbation theory with a field and Allen–Feldman sums in our DFT code (100 atoms): 882 s on 16 vCPUs (AMD EPYC)."]}